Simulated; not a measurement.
{"formula": "Cu2MgTiSe4", "space_group": "I-42m", "property": "Bader charges", "method": {"name": "r²SCAN, with Bader's analysis of the density", "program": "our DFT code", "known_error": "In our tests on over 100 crystals, our DFT code's and VASP's mean charges of an element differed by 0.01 e in the median, and by about 0.3 e at most, in perchlorates, where our DFT code's match a calculation with all the electrons."}, "notes": ["A Bader charge is not an oxidation state: in a salt it's usually smaller, and in an alloy it also counts how the atoms share the space.", "Our own script averages the atoms' charges, and gives any maximum of the density on a bond between two like atoms of a non-metal or metalloid to those atoms.", "The remaining notes are on the crystal's structure and ground state.", "r²SCAN puts Cu's and Ag's filled d levels too high, so such a compound's gap is typically 0.6 to 1.1 eV too narrow, and can close."], "structure": {"cell": {"a": 5.737, "c": 11.089}, "sites": [["Cu", "4d", 0, 0.5, 0.25], ["Mg", "2a", 0, 0, 0], ["Ti", "2b", 0, 0, 0.5], ["Se", "8i", 0.2377, 0.2377, 0.3691]], "relaxed_in": "r²SCAN", "starting_structure": "a calculated one from the Alexandria database"}, "values": {"mean_charges_e": {"Cu": 0.45, "Mg": 1.65, "Ti": 1.67, "Se": -1.06}, "mean_basin_volumes_Å3": {"Cu": 15.3, "Mg": 6.9, "Ti": 11.6, "Se": 33.4}}, "ground_state": {"method": "r²SCAN", "program": "our DFT code", "energy_above_hull_meV_per_atom": 73, "magnetic_order": "none"}, "run_times": {"this_property": ["Our DFT code, r²SCAN single point with Bader charges (8 atoms, 200 k-points): 21 s on 4 vCPUs (AMD EPYC)."]}}